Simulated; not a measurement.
{"material": "amorphous Ti₀.₇Ga₀.₃O₁.₈₅ on 4H-SiC", "family": "amorphous insulators on GaN and silicon carbide", "design": {"channel": "4H-SiC", "host": "Ti", "guest": "Ga", "share": 0.3, "nitrogen": 0}, "what": "one periodic stack of amorphous Ti₀.₇Ga₀.₃O₁.₈₅ and 4H-SiC(0001), with two interfaces", "formula": "Ga10Ti24C120H24O75Si120", "method": "Quenched from the melt with the learned potential PET-MAD, and partly relaxed in r²SCAN with the channel's inner planes held. The barriers use this stack's line-up, HSE06 edges for the channel, and dielectric-dependent PBE0 edges for the vibrating glass. The channel is two mirrored halves, whose backs are capped with hydrogen and face each other across a gap.", "check_against_measurements": {"summary": "Barriers for holes were compared with 18 photoemission values from three groups, mostly of simple oxides on GaN. A change of insulator within one group's values was 0.63 eV off, against 1.03 eV for predicting no change, but among the metal oxides alone it was hardly better than predicting no change. Barriers for electrons failed the same check (1.6 eV off, no better than no change), and oxynitrides, the interface's own dipole and the other properties are unchecked.", "properties": {"barrier for holes": {"bar": "missed, with an error in a change of 0.63 eV, where 0.5 was allowed and predicting no change gives 1.03", "least_change_taken_as_resolved": "0.65 eV"}}, "failed": {"barrier for electrons": "an error in a change of 1.63 eV, against a bar of 0.50 and 1.60 for predicting no change"}}, "known_limit": "Against 12 measured cases on GaN and SiC, ten of this method's conduction edges were within about 0.8 eV, as often high as low. MgO's was about 3 eV too low, and that of an oxide of Al and Ti 1.5 eV too high. So a change in the barrier for electrons between insulators was no better than predicting none.", "caveats": ["By our own rule, a cell is partly crystallised if its cations' strongest Bragg peak is over half a perfect crystal's. Glassy ones have 0.15 to 0.4 of it, and some lie between.", "The hybrid's gaps of these glasses can miss those of real films by about 2 eV either way. Silica's is 9.9 eV against a measured 8.9 (Afanas'ev and Stesmans, 2000), and MgO's barriers on GaN are 2.3 eV for holes and 0.1 for electrons, against a measured 1.2 and 2.8 (Supardan and colleagues, 2019)."], "quench_ps": 14.1, "partly_crystallised": false, "strongest_bragg_peak_of_the_cations": 0.37, "barriers_ev": {"electrons": -0.343, "holes": 2.226}, "r2scan_gap_at_one_k_point_ev": 1.547, "largest_force_left_ev_angstrom": 0.135, "structure_from_learned_potential": {"lattice_angstrom": [[9.228, 5.328, 0.0], [-9.228, 5.328, 0.0], [0.0, 0.0, 43.627]], "sites_fractional": [["Si", 0.9964, 0.5002, 0.6277], ["Si", 0.1634, 0.8309, 0.6287], ["Si", 0.999, 0.0017, 0.6282], ["Si", 0.1586, 0.3315, 0.6291], ["Si", 0.3308, 0.6659, 0.6314], ["Si", 0.334, 0.1752, 0.6294], ["Si", 0.4996, 0.5021, 0.6275], ["Si", 0.6683, 0.834, 0.6283], ["Si", 0.5013, 0.0034, 0.6299], ["Si", 0.6644, 0.3336, 0.6276], ["Si", 0.8314, 0.6643, 0.627], ["Si", 0.83, 0.1681, 0.6289], ["C", 0.1664, 0.6659, 0.6143], ["C", 0.3316, 0.0023, 0.6161], ["C", 0.1651, 0.1684, 0.6142], ["C", 0.3297, 0.4997, 0.6154], ["C", 0.4974, 0.833, 0.6157], ["C", 0.5002, 0.3361, 0.6131], ["C", 0.6661, 0.667, 0.6129], ["C", 0.8331, 0.0031, 0.614], ["C", 0.6648, 0.1674, 0.6136], ["C", 0.8316, 0.4991, 0.613], ["C", 0.9987, 0.8338, 0.6142], ["C", 0.9958, 0.3338, 0.6135], ["Si", 0.1672, 0.6664, 0.5709], ["Si", 0.3332, 0.0006, 0.5715], ["Si", 0.1665, 0.1672, 0.5708], ["Si", 0.3324, 0.5003, 0.5712], ["Si", 0.4989, 0.8329, 0.5715], ["Si", 0.5001, 0.3338, 0.5703], ["Si", 0.6665, 0.6666, 0.5702], ["Si", 0.8333, 0.0008, 0.5707], ["Si", 0.6664, 0.1666, 0.5706], ["Si", 0.8329, 0.4995, 0.5701], ["Si", 0.9998, 0.8335, 0.5706], ["Si", 0.9991, 0.3332, 0.5705], ["C", 0.1667, 0.5, 0.5561], ["C", 0.3333, 0.8333, 0.5561], ["C", 0.1667, 1.0, 0.5561], ["C", 0.3333, 0.3333, 0.5561], ["C", 0.5, 0.6667, 0.5561], ["C", 0.5, 0.1667, 0.5561], ["C", 0.6667, 0.5, 0.5561], ["C", 0.8333, 0.8333, 0.5561], ["C", 0.6667, 1.0, 0.5561], ["C", 0.8333, 0.3333, 0.5561], ["C", 0.0, 0.6667, 0.5561], ["C", 0.0, 0.1667, 0.5561], ["Si", 0.1667, 0.5, 0.5127], ["Si", 0.3333, 0.8333, 0.5127], ["Si", 0.1667, 1.0, 0.5127], ["Si", 0.3333, 0.3333, 0.5127], ["Si", 0.5, 0.6667, 0.5127], ["Si", 0.5, 0.1667, 0.5127], ["Si", 0.6667, 0.5, 0.5127], ["Si", 0.8333, 0.8333, 0.5127], ["Si", 0.6667, 1.0, 0.5127], ["Si", 0.8333, 0.3333, 0.5127], ["Si", 0.0, 0.6667, 0.5127], ["Si", 0.0, 0.1667, 0.5127], ["C", 0.1667, 0.6667, 0.4983], ["C", 0.3333, 0.0, 0.4983], ["C", 0.1667, 0.1667, 0.4983], ["C", 0.3333, 0.5, 0.4983], ["C", 0.5, 0.8333, 0.4983], ["C", 0.5, 0.3333, 0.4983], ["C", 0.6667, 0.6667, 0.4983], ["C", 0.8333, 0.0, 0.4983], ["C", 0.6667, 0.1667, 0.4983], ["C", 0.8333, 0.5, 0.4983], ["C", 0.0, 0.8333, 0.4983], ["C", 0.0, 0.3333, 0.4983], ["Si", 0.1667, 0.6667, 0.455], ["Si", 0.3333, 0.0, 0.455], ["Si", 0.1667, 0.1667, 0.455], ["Si", 0.3333, 0.5, 0.455], ["Si", 0.5, 0.8333, 0.455], ["Si", 0.5, 0.3333, 0.455], ["Si", 0.6667, 0.6667, 0.455], ["Si", 0.8333, 0.0, 0.455], ["Si", 0.6667, 0.1667, 0.455], ["Si", 0.8333, 0.5, 0.455], ["Si", 0.0, 0.8333, 0.455], ["Si", 0.0, 0.3333, 0.455], ["C", 1.0, 0.5, 0.4407], ["C", 0.1667, 0.8333, 0.4407], ["C", 0.0, 0.0, 0.4407], ["C", 0.1667, 0.3333, 0.4407], ["C", 0.3333, 0.6667, 0.4407], ["C", 0.3333, 0.1667, 0.4407], ["C", 0.5, 0.5, 0.4407], ["C", 0.6667, 0.8333, 0.4407], ["C", 0.5, 1.0, 0.4407], ["C", 0.6667, 0.3333, 0.4407], ["C", 0.8333, 0.6667, 0.4407], ["C", 0.8333, 0.1667, 0.4407], ["Si", 1.0, 0.5, 0.3973], ["Si", 0.1667, 0.8333, 0.3973], ["Si", 0.0, 0.0, 0.3973], ["Si", 0.1667, 0.3333, 0.3973], ["Si", 0.3333, 0.6667, 0.3973], ["Si", 0.3333, 0.1667, 0.3973], ["Si", 0.5, 0.5, 0.3973], ["Si", 0.6667, 0.8333, 0.3973], ["Si", 0.5, 1.0, 0.3973], ["Si", 0.6667, 0.3333, 0.3973], ["Si", 0.8333, 0.6667, 0.3973], ["Si", 0.8333, 0.1667, 0.3973], ["C", 0.1667, 0.6667, 0.3828], ["C", 0.3333, 0.0, 0.3828], ["C", 0.1667, 0.1667, 0.3828], ["C", 0.3333, 0.5, 0.3828], ["C", 0.5, 0.8333, 0.3828], ["C", 0.5, 0.3333, 0.3828], ["C", 0.6667, 0.6667, 0.3828], ["C", 0.8333, 0.0, 0.3828], ["C", 0.6667, 0.1667, 0.3828], ["C", 0.8333, 0.5, 0.3828], ["C", 0.0, 0.8333, 0.3828], ["C", 0.0, 0.3333, 0.3828], ["H", 0.1667, 0.6667, 0.3583], ["H", 0.3333, 0.0, 0.3583], ["H", 0.1667, 0.1667, 0.3583], ["H", 0.3333, 0.5, 0.3583], ["H", 0.5, 0.8333, 0.3583], ["H", 0.5, 0.3333, 0.3583], ["H", 0.6667, 0.6667, 0.3583], ["H", 0.8333, 0.0, 0.3583], ["H", 0.6667, 0.1667, 0.3583], ["H", 0.8333, 0.5, 0.3583], ["H", 0.0, 0.8333, 0.3583], ["H", 0.0, 0.3333, 0.3583], ["Si", 0.9958, 0.5057, 0.9987], ["Si", 0.1629, 0.8353, 0.0003], ["Si", 0.0028, 0.0075, 0.0003], ["Si", 0.1697, 0.3383, 0.0016], ["Si", 0.3328, 0.6707, 0.999], ["Si", 0.3325, 0.1666, 0.9997], ["Si", 0.4967, 0.5012, 0.0005], ["Si", 0.6698, 0.8419, 0.9982], ["Si", 0.5032, 0.005, 0.9998], ["Si", 0.6633, 0.3376, 0.9993], ["Si", 0.8302, 0.6693, 0.0003], ["Si", 0.8388, 0.1723, 0.9992], ["C", 0.1658, 0.6694, 0.0135], ["C", 0.3335, 0.0008, 0.0141], ["C", 0.1694, 0.1711, 0.0151], ["C", 0.3338, 0.506, 0.0147], ["C", 0.4998, 0.8364, 0.0134], ["C", 0.497, 0.3345, 0.0146], ["C", 0.6641, 0.6706, 0.0135], ["C", 0.8358, 0.0053, 0.0145], ["C", 0.6699, 0.1722, 0.0134], ["C", 0.83, 0.5022, 0.0146], ["C", 0.998, 0.8373, 0.0145], ["C", 0.0017, 0.3399, 0.0136], ["Si", 0.1666, 0.667, 0.0573], ["Si", 0.3335, 1.0, 0.0575], ["Si", 0.1673, 0.1673, 0.058], ["Si", 0.3336, 0.5014, 0.0579], ["Si", 0.4999, 0.8337, 0.0571], ["Si", 0.4994, 0.3334, 0.0577], ["Si", 0.6663, 0.6676, 0.0572], ["Si", 0.8336, 0.0007, 0.0575], ["Si", 0.6675, 0.1678, 0.0572], ["Si", 0.8326, 0.5, 0.0576], ["Si", 0.9994, 0.834, 0.0577], ["Si", 0.9999, 0.3345, 0.0573], ["C", 0.1667, 0.5, 0.072], ["C", 0.3333, 0.8333, 0.072], ["C", 0.1667, 1.0, 0.072], ["C", 0.3333, 0.3333, 0.072], ["C", 0.5, 0.6667, 0.072], ["C", 0.5, 0.1667, 0.072], ["C", 0.6667, 0.5, 0.072], ["C", 0.8333, 0.8333, 0.072], ["C", 0.6667, 1.0, 0.072], ["C", 0.8333, 0.3333, 0.072], ["C", 0.0, 0.6667, 0.072], ["C", 0.0, 0.1667, 0.072], ["Si", 0.1667, 0.5, 0.1154], ["Si", 0.3333, 0.8333, 0.1154], ["Si", 0.1667, 1.0, 0.1154], ["Si", 0.3333, 0.3333, 0.1154], ["Si", 0.5, 0.6667, 0.1154], ["Si", 0.5, 0.1667, 0.1154], ["Si", 0.6667, 0.5, 0.1154], ["Si", 0.8333, 0.8333, 0.1154], ["Si", 0.6667, 1.0, 0.1154], ["Si", 0.8333, 0.3333, 0.1154], ["Si", 0.0, 0.6667, 0.1154], ["Si", 0.0, 0.1667, 0.1154], ["C", 0.1667, 0.6667, 0.1299], ["C", 0.3333, 0.0, 0.1299], ["C", 0.1667, 0.1667, 0.1299], ["C", 0.3333, 0.5, 0.1299], ["C", 0.5, 0.8333, 0.1299], ["C", 0.5, 0.3333, 0.1299], ["C", 0.6667, 0.6667, 0.1299], ["C", 0.8333, 0.0, 0.1299], ["C", 0.6667, 0.1667, 0.1299], ["C", 0.8333, 0.5, 0.1299], ["C", 0.0, 0.8333, 0.1299], ["C", 0.0, 0.3333, 0.1299], ["Si", 0.1667, 0.6667, 0.1732], ["Si", 0.3333, 0.0, 0.1732], ["Si", 0.1667, 0.1667, 0.1732], ["Si", 0.3333, 0.5, 0.1732], ["Si", 0.5, 0.8333, 0.1732], ["Si", 0.5, 0.3333, 0.1732], ["Si", 0.6667, 0.6667, 0.1732], ["Si", 0.8333, 0.0, 0.1732], ["Si", 0.6667, 0.1667, 0.1732], ["Si", 0.8333, 0.5, 0.1732], ["Si", 0.0, 0.8333, 0.1732], ["Si", 0.0, 0.3333, 0.1732], ["C", 1.0, 0.5, 0.1874], ["C", 0.1667, 0.8333, 0.1874], ["C", 0.0, 0.0, 0.1874], ["C", 0.1667, 0.3333, 0.1874], ["C", 0.3333, 0.6667, 0.1874], ["C", 0.3333, 0.1667, 0.1874], ["C", 0.5, 0.5, 0.1874], ["C", 0.6667, 0.8333, 0.1874], ["C", 0.5, 1.0, 0.1874], ["C", 0.6667, 0.3333, 0.1874], ["C", 0.8333, 0.6667, 0.1874], ["C", 0.8333, 0.1667, 0.1874], ["Si", 1.0, 0.5, 0.2309], ["Si", 0.1667, 0.8333, 0.2309], ["Si", 0.0, 0.0, 0.2309], ["Si", 0.1667, 0.3333, 0.2309], ["Si", 0.3333, 0.6667, 0.2309], ["Si", 0.3333, 0.1667, 0.2309], ["Si", 0.5, 0.5, 0.2309], ["Si", 0.6667, 0.8333, 0.2309], ["Si", 0.5, 1.0, 0.2309], ["Si", 0.6667, 0.3333, 0.2309], ["Si", 0.8333, 0.6667, 0.2309], ["Si", 0.8333, 0.1667, 0.2309], ["C", 0.1667, 0.6667, 0.2453], ["C", 0.3333, 0.0, 0.2453], ["C", 0.1667, 0.1667, 0.2453], ["C", 0.3333, 0.5, 0.2453], ["C", 0.5, 0.8333, 0.2453], ["C", 0.5, 0.3333, 0.2453], ["C", 0.6667, 0.6667, 0.2453], ["C", 0.8333, 0.0, 0.2453], ["C", 0.6667, 0.1667, 0.2453], ["C", 0.8333, 0.5, 0.2453], ["C", 0.0, 0.8333, 0.2453], ["C", 0.0, 0.3333, 0.2453], ["H", 0.1667, 0.6667, 0.2698], ["H", 0.3333, 0.0, 0.2698], ["H", 0.1667, 0.1667, 0.2698], ["H", 0.3333, 0.5, 0.2698], ["H", 0.5, 0.8333, 0.2698], ["H", 0.5, 0.3333, 0.2698], ["H", 0.6667, 0.6667, 0.2698], ["H", 0.8333, 0.0, 0.2698], ["H", 0.6667, 0.1667, 0.2698], ["H", 0.8333, 0.5, 0.2698], ["H", 0.0, 0.8333, 0.2698], ["H", 0.0, 0.3333, 0.2698], ["O", 0.6562, 0.1589, 0.9111], ["O", 0.7183, 0.7998, 0.8169], ["Ti", 0.149, 0.6778, 0.6949], ["O", 0.8683, 0.0638, 0.9126], ["Ti", 0.9444, 0.6178, 0.7643], ["O", 0.7909, 0.5323, 0.912], ["O", 0.5175, 0.0156, 0.962], ["O", 0.1495, 0.0231, 0.723], ["O", 0.0012, 0.0595, 0.7958], ["O", 0.5022, 0.7598, 0.8511], ["O", 0.502, 0.3032, 0.9119], ["Ti", 0.989, 0.9994, 0.7065], ["O", 0.0731, 0.3245, 0.8379], ["O", 0.327, 0.9752, 0.9183], ["Ti", 0.0396, 0.1934, 0.9341], ["O", 0.7449, 0.357, 0.8419], ["O", 0.2717, 0.8262, 0.7195], ["Ti", 0.5416, 0.7337, 0.8896], ["O", 0.3166, 0.6583, 0.6702], ["Ti", 0.7041, 0.7498, 0.7506], ["O", 0.0295, 0.0337, 0.963], ["O", 0.1277, 0.3246, 0.6659], ["Ga", 0.0177, 0.1975, 0.7662], ["O", 0.7561, 0.9253, 0.7602], ["O", 0.661, 0.5022, 0.7102], ["O", 0.348, 0.2132, 0.6657], ["Ti", 0.7619, 0.2595, 0.8761], ["O", 0.363, 0.5176, 0.8189], ["O", 0.9984, 0.7768, 0.8286], ["Ti", 0.1232, 0.53, 0.8873], ["O", 0.84, 0.8168, 0.715], ["Ga", 0.3858, 0.4202, 0.7844], ["Ti", 0.9032, 0.86, 0.8093], ["Ga", 0.4213, 0.1134, 0.7964], ["O", 0.7372, 0.7958, 0.8899], ["O", 0.3277, 0.632, 0.9027], ["O", 0.145, 0.8319, 0.9628], ["Ti", 0.9198, 0.9381, 0.8922], ["O", 0.3391, 0.6514, 0.744], ["Ti", 0.1658, 0.4843, 0.8108], ["O", 0.8605, 0.1927, 0.7892], ["Ti", 0.3296, 0.5023, 0.9335], ["O", 0.3841, 0.256, 0.7899], ["O", 0.0031, 0.8395, 0.9143], ["Ti", 0.7905, 0.3444, 0.8022], ["O", 0.1249, 0.1109, 0.9107], ["O", 0.9571, 0.9987, 0.8519], ["O", 0.9825, 0.5218, 0.9618], ["Ga", 0.6877, 0.6816, 0.6864], ["O", 0.9873, 0.5023, 0.6659], ["O", 0.3277, 0.1439, 0.9621], ["O", 0.7857, 0.1301, 0.8527], ["Ti", 0.9494, 0.6425, 0.9345], ["Ti", 0.4759, 0.3506, 0.6953], ["Ga", 0.3192, 0.0233, 0.7242], ["O", 0.8688, 0.7455, 0.7724], ["O", 0.5082, 0.5126, 0.6653], ["Ti", 0.6101, 0.4654, 0.9304], ["O", 0.1812, 0.3695, 0.7773], ["O", 0.1594, 0.3768, 0.9111], ["O", 0.4872, 0.1899, 0.7125], ["Ti", 0.6475, 0.1568, 0.6961], ["O", 0.5613, 0.6909, 0.7165], ["O", 0.1518, 0.8047, 0.666], ["Ti", 0.3649, 0.5738, 0.7094], ["O", 0.6828, 0.8276, 0.6646], ["Ti", 0.5098, 0.7193, 0.8109], ["O", 0.0054, 0.0053, 0.6658], ["Ti", 0.9945, 0.3233, 0.6948], ["O", 0.6383, 0.0575, 0.7285], ["O", 0.1256, 0.6717, 0.9122], ["O", 0.3625, 0.4019, 0.7181], ["O", 0.1449, 0.6079, 0.8493], ["Ga", 0.8172, 0.4912, 0.6922], ["O", 0.3753, 0.9962, 0.7623], ["O", 0.18, 0.3415, 0.9639], ["O", 0.1323, 0.7621, 0.7775], ["Ga", 0.3306, 0.799, 0.9262], ["O", 0.6789, 0.8643, 0.9617], ["Ga", 0.5007, 0.1531, 0.9349], ["O", 0.8272, 0.179, 0.6667], ["O", 0.2869, 0.6906, 0.8026], ["O", 0.0003, 0.4885, 0.7934], ["O", 0.8237, 0.6612, 0.963], ["O", 0.5013, 0.5522, 0.91], ["Ti", 0.3297, 0.7968, 0.7641], ["O", 0.5162, 0.8712, 0.7852], ["O", 0.9353, 0.386, 0.8908], ["O", 0.6631, 0.3356, 0.6655], ["Ti", 0.9361, 0.1429, 0.8307], ["O", 0.5445, 0.6091, 0.776], ["O", 0.1359, 0.4941, 0.7107], ["Ti", 0.1683, 0.7766, 0.8218], ["O", 0.5213, 0.0223, 0.667], ["O", 0.9882, 0.1722, 0.7239], ["Ga", 0.6713, 0.0454, 0.7699], ["O", 0.825, 0.6479, 0.6645], ["O", 0.3289, 0.663, 0.9601], ["Ga", 0.6907, 0.018, 0.9367], ["O", 0.8554, 0.1725, 0.9616], ["O", 0.6393, 0.3356, 0.962], ["O", 0.4797, 0.4894, 0.9628], ["O", 0.6177, 0.1683, 0.7929], ["O", 0.3089, 0.9592, 0.8239], ["O", 0.9746, 0.6219, 0.7217], ["Ti", 0.171, 0.9893, 0.9347], ["O", 0.827, 0.3303, 0.7105], ["O", 0.531, 0.8723, 0.913], ["O", 0.7678, 0.4631, 0.7763]]}, "structure_after_r2scan": {"lattice_angstrom": [[9.228, 5.328, 0.0], [-9.228, 5.328, 0.0], [0.0, 0.0, 43.627]], "sites_fractional": [["Si", 0.9974, 0.4971, 0.6273], ["Si", 0.1646, 0.8279, 0.6286], ["Si", 0.0001, 0.9984, 0.6281], ["Si", 0.1598, 0.3285, 0.6285], ["Si", 0.3318, 0.6628, 0.6306], ["Si", 0.3348, 0.1712, 0.629], ["Si", 0.4999, 0.4987, 0.6274], ["Si", 0.669, 0.8306, 0.6284], ["Si", 0.5024, 0.0003, 0.6296], ["Si", 0.6648, 0.3302, 0.6274], ["Si", 0.8323, 0.6611, 0.6267], ["Si", 0.8311, 0.1648, 0.6284], ["C", 0.167, 0.6633, 0.6142], ["C", 0.3325, 0.9993, 0.6161], ["C", 0.1659, 0.1655, 0.6142], ["C", 0.3307, 0.4968, 0.6152], ["C", 0.4988, 0.8306, 0.6156], ["C", 0.5007, 0.3332, 0.6132], ["C", 0.6666, 0.664, 0.6129], ["C", 0.8338, 0.9998, 0.6141], ["C", 0.6657, 0.1647, 0.6135], ["C", 0.8323, 0.4961, 0.613], ["C", 0.9996, 0.8309, 0.6142], ["C", 0.9969, 0.3313, 0.6135], ["Si", 0.1672, 0.666, 0.5707], ["Si", 0.3332, 1.0, 0.5714], ["Si", 0.1666, 0.1666, 0.5707], ["Si", 0.3326, 0.4996, 0.5711], ["Si", 0.4994, 0.8326, 0.5714], ["Si", 0.5002, 0.3333, 0.5703], ["Si", 0.6666, 0.6661, 0.5702], ["Si", 0.8334, 0.0002, 0.5707], ["Si", 0.6665, 0.1662, 0.5705], ["Si", 0.8329, 0.4989, 0.57], ["Si", 1.0, 0.8331, 0.5706], ["Si", 0.9992, 0.3328, 0.5704], ["C", 0.1667, 0.5, 0.5561], ["C", 0.3333, 0.8333, 0.5561], ["C", 0.1667, 1.0, 0.5561], ["C", 0.3333, 0.3333, 0.5561], ["C", 0.5, 0.6667, 0.5561], ["C", 0.5, 0.1667, 0.5561], ["C", 0.6667, 0.5, 0.5561], ["C", 0.8333, 0.8333, 0.5561], ["C", 0.6667, 1.0, 0.5561], ["C", 0.8333, 0.3333, 0.5561], ["C", 0.0, 0.6667, 0.5561], ["C", 0.0, 0.1667, 0.5561], ["Si", 0.1667, 0.5, 0.5127], ["Si", 0.3333, 0.8333, 0.5127], ["Si", 0.1667, 1.0, 0.5127], ["Si", 0.3333, 0.3333, 0.5127], ["Si", 0.5, 0.6667, 0.5127], ["Si", 0.5, 0.1667, 0.5127], ["Si", 0.6667, 0.5, 0.5127], ["Si", 0.8333, 0.8333, 0.5127], ["Si", 0.6667, 1.0, 0.5127], ["Si", 0.8333, 0.3333, 0.5127], ["Si", 0.0, 0.6667, 0.5127], ["Si", 0.0, 0.1667, 0.5127], ["C", 0.1667, 0.6667, 0.4983], ["C", 0.3333, 0.0, 0.4983], ["C", 0.1667, 0.1667, 0.4983], ["C", 0.3333, 0.5, 0.4983], ["C", 0.5, 0.8333, 0.4983], ["C", 0.5, 0.3333, 0.4983], ["C", 0.6667, 0.6667, 0.4983], ["C", 0.8333, 0.0, 0.4983], ["C", 0.6667, 0.1667, 0.4983], ["C", 0.8333, 0.5, 0.4983], ["C", 0.0, 0.8333, 0.4983], ["C", 0.0, 0.3333, 0.4983], ["Si", 0.1667, 0.6667, 0.455], ["Si", 0.3333, 0.0, 0.455], ["Si", 0.1667, 0.1667, 0.455], ["Si", 0.3333, 0.5, 0.455], ["Si", 0.5, 0.8333, 0.455], ["Si", 0.5, 0.3333, 0.455], ["Si", 0.6667, 0.6667, 0.455], ["Si", 0.8333, 0.0, 0.455], ["Si", 0.6667, 0.1667, 0.455], ["Si", 0.8333, 0.5, 0.455], ["Si", 0.0, 0.8333, 0.455], ["Si", 0.0, 0.3333, 0.455], ["C", 1.0, 0.5, 0.4407], ["C", 0.1667, 0.8333, 0.4407], ["C", 0.0, 0.0, 0.4407], ["C", 0.1667, 0.3333, 0.4407], ["C", 0.3333, 0.6667, 0.4407], ["C", 0.3333, 0.1667, 0.4407], ["C", 0.5, 0.5, 0.4407], ["C", 0.6667, 0.8333, 0.4407], ["C", 0.5, 1.0, 0.4407], ["C", 0.6667, 0.3333, 0.4407], ["C", 0.8333, 0.6667, 0.4407], ["C", 0.8333, 0.1667, 0.4407], ["Si", 1.0, 0.5, 0.3973], ["Si", 0.1667, 0.8333, 0.3973], ["Si", 0.0, 0.0, 0.3973], ["Si", 0.1667, 0.3333, 0.3973], ["Si", 0.3333, 0.6667, 0.3973], ["Si", 0.3333, 0.1667, 0.3973], ["Si", 0.5, 0.5, 0.3973], ["Si", 0.6667, 0.8333, 0.3973], ["Si", 0.5, 1.0, 0.3973], ["Si", 0.6667, 0.3333, 0.3973], ["Si", 0.8333, 0.6667, 0.3973], ["Si", 0.8333, 0.1667, 0.3973], ["C", 0.1667, 0.6667, 0.3828], ["C", 0.3333, 0.0, 0.3828], ["C", 0.1667, 0.1667, 0.3828], ["C", 0.3333, 0.5, 0.3828], ["C", 0.5, 0.8333, 0.3828], ["C", 0.5, 0.3333, 0.3828], ["C", 0.6667, 0.6667, 0.3828], ["C", 0.8333, 0.0, 0.3828], ["C", 0.6667, 0.1667, 0.3828], ["C", 0.8333, 0.5, 0.3828], ["C", 0.0, 0.8333, 0.3828], ["C", 0.0, 0.3333, 0.3828], ["H", 0.1667, 0.6667, 0.3583], ["H", 0.3333, 0.0, 0.3583], ["H", 0.1667, 0.1667, 0.3583], ["H", 0.3333, 0.5, 0.3583], ["H", 0.5, 0.8333, 0.3583], ["H", 0.5, 0.3333, 0.3583], ["H", 0.6667, 0.6667, 0.3583], ["H", 0.8333, 0.0, 0.3583], ["H", 0.6667, 0.1667, 0.3583], ["H", 0.8333, 0.5, 0.3583], ["H", 0.0, 0.8333, 0.3583], ["H", 0.0, 0.3333, 0.3583], ["Si", 0.9963, 0.5033, 0.9989], ["Si", 0.1625, 0.8327, 0.0006], ["Si", 0.0031, 0.0051, 0.0005], ["Si", 0.1701, 0.3361, 0.0016], ["Si", 0.3334, 0.6688, 0.9989], ["Si", 0.3329, 0.1643, 0.9997], ["Si", 0.4973, 0.4988, 0.0005], ["Si", 0.67, 0.8394, 0.9982], ["Si", 0.5042, 0.0032, 0.0], ["Si", 0.6639, 0.335, 0.9995], ["Si", 0.8304, 0.6671, 0.0004], ["Si", 0.8394, 0.1701, 0.9992], ["C", 0.1663, 0.6675, 0.0135], ["C", 0.3339, 0.9988, 0.014], ["C", 0.1697, 0.1691, 0.015], ["C", 0.3342, 0.5041, 0.0144], ["C", 0.5004, 0.8346, 0.0133], ["C", 0.4976, 0.3324, 0.0145], ["C", 0.6645, 0.6686, 0.0134], ["C", 0.836, 0.0032, 0.0144], ["C", 0.6707, 0.1705, 0.0135], ["C", 0.8306, 0.5003, 0.0145], ["C", 0.9979, 0.8352, 0.0145], ["C", 0.0022, 0.338, 0.0135], ["Si", 0.1667, 0.6667, 0.0573], ["Si", 0.3335, 0.9996, 0.0575], ["Si", 0.1674, 0.167, 0.058], ["Si", 0.3336, 0.5011, 0.0578], ["Si", 0.4998, 0.8333, 0.0571], ["Si", 0.4993, 0.3329, 0.0577], ["Si", 0.6662, 0.6672, 0.0572], ["Si", 0.8337, 0.0004, 0.0575], ["Si", 0.6678, 0.1675, 0.0572], ["Si", 0.8325, 0.4996, 0.0576], ["Si", 0.9993, 0.8337, 0.0577], ["Si", 0.9999, 0.3341, 0.0573], ["C", 0.1667, 0.5, 0.072], ["C", 0.3333, 0.8333, 0.072], ["C", 0.1667, 1.0, 0.072], ["C", 0.3333, 0.3333, 0.072], ["C", 0.5, 0.6667, 0.072], ["C", 0.5, 0.1667, 0.072], ["C", 0.6667, 0.5, 0.072], ["C", 0.8333, 0.8333, 0.072], ["C", 0.6667, 1.0, 0.072], ["C", 0.8333, 0.3333, 0.072], ["C", 0.0, 0.6667, 0.072], ["C", 0.0, 0.1667, 0.072], ["Si", 0.1667, 0.5, 0.1154], ["Si", 0.3333, 0.8333, 0.1154], ["Si", 0.1667, 1.0, 0.1154], ["Si", 0.3333, 0.3333, 0.1154], ["Si", 0.5, 0.6667, 0.1154], ["Si", 0.5, 0.1667, 0.1154], ["Si", 0.6667, 0.5, 0.1154], ["Si", 0.8333, 0.8333, 0.1154], ["Si", 0.6667, 1.0, 0.1154], ["Si", 0.8333, 0.3333, 0.1154], ["Si", 0.0, 0.6667, 0.1154], ["Si", 0.0, 0.1667, 0.1154], ["C", 0.1667, 0.6667, 0.1299], ["C", 0.3333, 0.0, 0.1299], ["C", 0.1667, 0.1667, 0.1299], ["C", 0.3333, 0.5, 0.1299], ["C", 0.5, 0.8333, 0.1299], ["C", 0.5, 0.3333, 0.1299], ["C", 0.6667, 0.6667, 0.1299], ["C", 0.8333, 0.0, 0.1299], ["C", 0.6667, 0.1667, 0.1299], ["C", 0.8333, 0.5, 0.1299], ["C", 0.0, 0.8333, 0.1299], ["C", 0.0, 0.3333, 0.1299], ["Si", 0.1667, 0.6667, 0.1732], ["Si", 0.3333, 0.0, 0.1732], ["Si", 0.1667, 0.1667, 0.1732], ["Si", 0.3333, 0.5, 0.1732], ["Si", 0.5, 0.8333, 0.1732], ["Si", 0.5, 0.3333, 0.1732], ["Si", 0.6667, 0.6667, 0.1732], ["Si", 0.8333, 0.0, 0.1732], ["Si", 0.6667, 0.1667, 0.1732], ["Si", 0.8333, 0.5, 0.1732], ["Si", 0.0, 0.8333, 0.1732], ["Si", 0.0, 0.3333, 0.1732], ["C", 1.0, 0.5, 0.1874], ["C", 0.1667, 0.8333, 0.1874], ["C", 0.0, 0.0, 0.1874], ["C", 0.1667, 0.3333, 0.1874], ["C", 0.3333, 0.6667, 0.1874], ["C", 0.3333, 0.1667, 0.1874], ["C", 0.5, 0.5, 0.1874], ["C", 0.6667, 0.8333, 0.1874], ["C", 0.5, 1.0, 0.1874], ["C", 0.6667, 0.3333, 0.1874], ["C", 0.8333, 0.6667, 0.1874], ["C", 0.8333, 0.1667, 0.1874], ["Si", 1.0, 0.5, 0.2309], ["Si", 0.1667, 0.8333, 0.2309], ["Si", 0.0, 0.0, 0.2309], ["Si", 0.1667, 0.3333, 0.2309], ["Si", 0.3333, 0.6667, 0.2309], ["Si", 0.3333, 0.1667, 0.2309], ["Si", 0.5, 0.5, 0.2309], ["Si", 0.6667, 0.8333, 0.2309], ["Si", 0.5, 1.0, 0.2309], ["Si", 0.6667, 0.3333, 0.2309], ["Si", 0.8333, 0.6667, 0.2309], ["Si", 0.8333, 0.1667, 0.2309], ["C", 0.1667, 0.6667, 0.2453], ["C", 0.3333, 0.0, 0.2453], ["C", 0.1667, 0.1667, 0.2453], ["C", 0.3333, 0.5, 0.2453], ["C", 0.5, 0.8333, 0.2453], ["C", 0.5, 0.3333, 0.2453], ["C", 0.6667, 0.6667, 0.2453], ["C", 0.8333, 0.0, 0.2453], ["C", 0.6667, 0.1667, 0.2453], ["C", 0.8333, 0.5, 0.2453], ["C", 0.0, 0.8333, 0.2453], ["C", 0.0, 0.3333, 0.2453], ["H", 0.1667, 0.6667, 0.2698], ["H", 0.3333, 0.0, 0.2698], ["H", 0.1667, 0.1667, 0.2698], ["H", 0.3333, 0.5, 0.2698], ["H", 0.5, 0.8333, 0.2698], ["H", 0.5, 0.3333, 0.2698], ["H", 0.6667, 0.6667, 0.2698], ["H", 0.8333, 0.0, 0.2698], ["H", 0.6667, 0.1667, 0.2698], ["H", 0.8333, 0.5, 0.2698], ["H", 0.0, 0.8333, 0.2698], ["H", 0.0, 0.3333, 0.2698], ["O", 0.6574, 0.1506, 0.9101], ["O", 0.7228, 0.7788, 0.8167], ["Ti", 0.1542, 0.6698, 0.6936], ["O", 0.8696, 0.0564, 0.9124], ["Ti", 0.95, 0.5997, 0.7636], ["O", 0.7944, 0.5282, 0.9123], ["O", 0.5232, 0.015, 0.9621], ["O", 0.1555, 0.0094, 0.7229], ["O", 0.006, 0.0387, 0.7951], ["O", 0.5052, 0.7438, 0.8508], ["O", 0.5037, 0.2974, 0.9121], ["Ti", 0.9948, 0.9884, 0.7064], ["O", 0.0773, 0.3025, 0.8373], ["O", 0.3287, 0.9671, 0.9189], ["Ti", 0.0402, 0.1862, 0.9346], ["O", 0.7545, 0.3405, 0.8412], ["O", 0.2791, 0.8142, 0.719], ["Ti", 0.5464, 0.7254, 0.8897], ["O", 0.3171, 0.6509, 0.6694], ["Ti", 0.7065, 0.7301, 0.7495], ["O", 0.0294, 0.0285, 0.9629], ["O", 0.1308, 0.3191, 0.6656], ["Ga", 0.0257, 0.1799, 0.7658], ["O", 0.7601, 0.9054, 0.7602], ["O", 0.6645, 0.4955, 0.7102], ["O", 0.3505, 0.2049, 0.6657], ["Ti", 0.7677, 0.2414, 0.8751], ["O", 0.3705, 0.4987, 0.8189], ["O", 0.0023, 0.7543, 0.8269], ["Ti", 0.1253, 0.5178, 0.8881], ["O", 0.8438, 0.8056, 0.7143], ["Ga", 0.3935, 0.4012, 0.7846], ["Ti", 0.9072, 0.8387, 0.8083], ["Ga", 0.4283, 0.0937, 0.7963], ["O", 0.741, 0.787, 0.8902], ["O", 0.3306, 0.6248, 0.9026], ["O", 0.1415, 0.8271, 0.9631], ["Ti", 0.9235, 0.93, 0.8924], ["O", 0.3405, 0.6333, 0.7437], ["Ti", 0.1734, 0.4655, 0.8109], ["O", 0.8666, 0.1731, 0.7884], ["Ti", 0.333, 0.4969, 0.934], ["O", 0.3924, 0.2373, 0.7897], ["O", 0.0075, 0.8342, 0.914], ["Ti", 0.7987, 0.3242, 0.8016], ["O", 0.1269, 0.1059, 0.911], ["O", 0.9639, 0.9814, 0.8518], ["O", 0.9836, 0.517, 0.9618], ["Ga", 0.6887, 0.6749, 0.6856], ["O", 0.9895, 0.4965, 0.6657], ["O", 0.3282, 0.1399, 0.9619], ["O", 0.7912, 0.1102, 0.8524], ["Ti", 0.9522, 0.6388, 0.9353], ["Ti", 0.4808, 0.3398, 0.6946], ["Ga", 0.3264, 0.0105, 0.7239], ["O", 0.8723, 0.7252, 0.7716], ["O", 0.5091, 0.506, 0.6654], ["Ti", 0.6136, 0.4595, 0.9307], ["O", 0.19, 0.3499, 0.7774], ["O", 0.1644, 0.3711, 0.9111], ["O", 0.4924, 0.1805, 0.7127], ["Ti", 0.6528, 0.1483, 0.6956], ["O", 0.5622, 0.6787, 0.7166], ["O", 0.1545, 0.7999, 0.666], ["Ti", 0.366, 0.559, 0.708], ["O", 0.6824, 0.8216, 0.6647], ["Ti", 0.5144, 0.7003, 0.8107], ["O", 0.0077, 0.9996, 0.6658], ["Ti", 0.9976, 0.3136, 0.6944], ["O", 0.6486, 0.0486, 0.7278], ["O", 0.1268, 0.6636, 0.9116], ["O", 0.3644, 0.3896, 0.7171], ["O", 0.1504, 0.5879, 0.8491], ["Ga", 0.8208, 0.4852, 0.6916], ["O", 0.3841, 0.9799, 0.7616], ["O", 0.1807, 0.3375, 0.9638], ["O", 0.1381, 0.7407, 0.7768], ["Ga", 0.3333, 0.7911, 0.9249], ["O", 0.6789, 0.8588, 0.9615], ["Ga", 0.5048, 0.1482, 0.9348], ["O", 0.8294, 0.1735, 0.6664], ["O", 0.2932, 0.6709, 0.8024], ["O", 0.0081, 0.4665, 0.793], ["O", 0.8249, 0.658, 0.9629], ["O", 0.5032, 0.5455, 0.9101], ["Ti", 0.3342, 0.7786, 0.7637], ["O", 0.5213, 0.851, 0.7844], ["O", 0.938, 0.37, 0.8908], ["O", 0.6632, 0.3301, 0.6656], ["Ti", 0.9405, 0.1218, 0.83], ["O", 0.5501, 0.5898, 0.7756], ["O", 0.1398, 0.4857, 0.7101], ["Ti", 0.1736, 0.7548, 0.8216], ["O", 0.5229, 0.0165, 0.6668], ["O", 0.9941, 0.1604, 0.7237], ["Ga", 0.6753, 0.026, 0.769], ["O", 0.8262, 0.6421, 0.6644], ["O", 0.3306, 0.6595, 0.9597], ["Ga", 0.6924, 0.0121, 0.9369], ["O", 0.857, 0.1686, 0.9613], ["O", 0.6414, 0.3309, 0.9619], ["O", 0.4806, 0.4849, 0.9628], ["O", 0.6241, 0.1465, 0.7935], ["O", 0.3136, 0.9368, 0.8229], ["O", 0.9788, 0.612, 0.7214], ["Ti", 0.1738, 0.9852, 0.9353], ["O", 0.8311, 0.3238, 0.7098], ["O", 0.5341, 0.866, 0.9122], ["O", 0.7752, 0.4414, 0.7754]]}, "definitions": "The barrier for holes is the channel's valence edge less the insulator's, and that for electrons is the insulator's conduction edge less the channel's. By our own rule, the glass's valence edge passes over one filled level for every 20 anions, which in oxides usually puts it 0.2 to 0.7 eV under the highest, and with nitrogen can put it further. Its conduction edge passes over up to as many empty levels that are spread over fewer than ten atoms.", "run_times": ["r²SCAN and HSE06 on the channel's crystal (8 atoms): 8 s on 16 vCPUs (Intel Xeon).", "melt, quench and vibrations of the glass with PET-MAD, 6 runs (114 atoms): 1,503 to 3,183 s each on 4 vCPUs (AMD EPYC, Intel Xeon).", "r²SCAN relaxation of the glass in the DFT code, 6 runs (114 atoms): 190 to 636 s each on 16 vCPUs (AMD EPYC).", "levels of the glass in the DFT code, once with HSE06 and twice with dielectric-dependent PBE0, 6 runs (114 atoms): 344 to 808 s each on 16 vCPUs (AMD EPYC).", "melt and quench of the insulator on the channel with PET-MAD, 10 runs (277 atoms): 732 to 2,500 s each on 16 vCPUs (AMD EPYC, Intel Xeon).", "r²SCAN relaxation of the stack in the DFT code, 10 runs (373 atoms): 135 to 520 s each on 16 vCPUs (AMD EPYC, Intel Xeon)."]}